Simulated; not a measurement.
{"material": "amorphous Si₅₅H₃₇N₈ at 1.890 g/cm³", "nominal_atomic_percent": {"H": 37.0, "N": 8.0, "Si": 55.0}, "how_its_cells_were_made": "Learned potentials (NEPs) cooled 6 melts of about 137 atoms (starting temperature 2400 to 2700 K) at 5.5 to 96 K/ps, at the stated density. Of several coolings of each, the amorphous one of lowest energy was annealed by the learned potential PET-MAD. The amorphous ones were 5 from NEP89 and 1 from the NEP fitted to PBEsol. VASP, in r²SCAN+rVV10 without spin, then relaxed each glass's atoms at 0 K. Springs hindered gas molecules from forming while it was hot. The density is an input. So fast a quench leaves far more dangling bonds than a real film has, and the composition may really crystallise or unmix.", "cell": "Number 3 of 6. One cell's values scatter about the glass's.", "atoms_in_the_cell": {"H": 49, "N": 11, "Si": 74}, "structure": {"method": "A learned potential's quench, last relaxed in r²SCAN+rVV10 by our DFT code.", "cubic_cell_side_angstrom": 12.609, "positions_angstrom": {"H": [[8.26, 2.64, 10.51], [0.78, 0.48, 6.47], [6.93, 6.74, 3.01], [7.42, 11.66, 10.3], [10.53, 5.11, 3.08], [12.2, 7.91, 1.41], [9.16, 4.27, 8.07], [2.1, 9.17, 10.82], [8.3, 7.6, 5.46], [9.77, 0.66, 6.0], [4.4, 8.73, 3.31], [5.03, 6.02, 1.79], [1.01, 3.28, 11.58], [3.14, 6.85, 9.16], [4.16, 9.99, 5.16], [8.58, 6.16, 3.99], [9.63, 10.46, 8.86], [4.16, 1.36, 6.45], [4.2, 2.28, 1.7], [10.81, 8.43, 2.9], [10.69, 8.26, 11.48], [5.52, 8.69, 1.18], [9.59, 6.55, 1.91], [3.64, 2.47, 10.87], [4.2, 5.5, 6.95], [7.93, 5.64, 6.55], [6.29, 8.43, 4.36], [6.14, 4.6, 10.77], [8.32, 9.63, 10.36], [9.86, 2.12, 12.44], [6.36, 2.16, 2.65], [10.11, 8.1, 9.1], [0.19, 3.79, 9.02], [5.44, 10.56, 2.93], [6.83, 4.22, 12.43], [9.43, 11.05, 6.54], [1.57, 5.64, 8.63], [5.39, 2.37, 11.91], [9.24, 0.44, 10.87], [7.65, 7.55, 9.27], [6.52, 6.71, 0.1], [1.27, 1.78, 0.89], [7.95, 8.48, 0.82], [6.18, 2.95, 4.38], [3.36, 1.12, 8.54], [7.94, 9.66, 8.06], [8.25, 10.06, 2.28], [5.73, 7.06, 6.23], [7.47, 11.59, 0.47]], "N": [[1.29, 11.1, 8.08], [10.88, 2.35, 10.13], [12.06, 9.74, 9.79], [11.39, 2.24, 7.35], [0.83, 1.25, 9.01], [8.85, 1.24, 8.37], [12.24, 6.83, 9.87], [12.29, 5.88, 6.99], [11.26, 12.29, 7.93], [1.08, 8.17, 7.88], [11.59, 9.7, 7.13]], "Si": [[3.58, 3.26, 2.64], [10.4, 10.8, 7.65], [7.44, 8.44, 10.45], [11.21, 8.23, 10.09], [7.57, 4.24, 1.12], [11.14, 2.66, 11.88], [6.48, 12.06, 6.46], [4.42, 4.18, 6.3], [3.42, 12.49, 3.97], [7.51, 12.28, 4.33], [5.24, 8.06, 7.23], [1.4, 9.69, 12.05], [1.86, 4.54, 11.61], [7.08, 1.09, 8.08], [5.3, 0.9, 11.77], [12.41, 10.97, 11.05], [6.2, 5.53, 2.57], [5.59, 12.06, 2.95], [9.31, 5.75, 0.69], [0.36, 12.54, 7.78], [8.65, 10.32, 3.69], [0.24, 1.23, 12.56], [2.19, 1.98, 4.05], [0.41, 5.93, 3.98], [0.67, 7.75, 0.4], [11.89, 8.88, 5.63], [3.29, 3.66, 10.04], [5.34, 4.71, 9.52], [9.28, 3.26, 5.1], [7.6, 2.01, 1.83], [4.61, 7.0, 9.21], [3.07, 11.07, 7.81], [12.06, 2.52, 8.9], [10.94, 9.71, 3.67], [9.78, 5.37, 4.34], [11.63, 11.97, 0.65], [11.39, 6.61, 5.6], [0.3, 9.65, 8.27], [0.44, 4.64, 5.94], [3.33, 12.22, 11.45], [3.54, 9.35, 6.35], [2.93, 8.44, 3.28], [0.14, 4.44, 2.17], [6.86, 9.78, 7.06], [0.48, 6.61, 8.35], [12.51, 2.35, 3.47], [0.17, 6.15, 11.4], [12.43, 11.18, 2.66], [6.23, 12.47, 9.89], [2.37, 4.83, 1.31], [6.15, 3.33, 7.73], [4.33, 8.71, 0.28], [6.58, 0.09, 0.92], [1.13, 0.3, 10.65], [4.15, 12.49, 6.23], [9.27, 1.66, 10.02], [8.16, 4.22, 6.96], [2.36, 2.21, 8.41], [2.19, 10.74, 2.88], [7.84, 7.36, 12.44], [11.09, 0.61, 2.72], [5.23, 4.09, 4.12], [4.4, 10.94, 9.76], [11.37, 4.83, 0.14], [11.5, 2.98, 5.71], [8.95, 1.4, 3.62], [2.3, 3.14, 6.22], [2.74, 7.2, 1.28], [5.11, 8.81, 10.64], [3.06, 10.71, 0.66], [10.22, 0.96, 7.36], [2.51, 6.63, 4.7], [7.54, 8.81, 5.06], [1.54, 8.23, 6.09]]}}, "density": {"method": "It's an input.", "g_per_cm3": 1.89}, "pressure": {"method": "The static pressure at that density, in r²SCAN+rVV10 by our DFT code.", "known_error": "It was within 1.5 GPa of VASP's in 19 films. It depends on the quench, and isn't a prediction of a deposited film's stress.", "gpa": -0.2}, "thermal_conductivity": {"method": "Calculated by the harmonic theory of Allen and Feldman, in r²SCAN+rVV10 without spin, by our plane-wave PAW DFT code. That relaxed the cell's atoms again at its volume, to 0.003 eV/Å, and found its force constants by perturbation theory, at 500 eV and the k-point (¼, ¼, ¼). They were interpolated to 4×4×4 wavevectors, with the long-ranged forces of the Born charges. A mode's diffusivity sums its couplings to the others by the heat flux, and we gave that sum's delta function a Gaussian's standard deviation of 1.2 meV, which is four spacings of the lower half of the modes. The modes have Bose–Einstein statistics, and the structure is frozen at every temperature. Anharmonicity, the long free paths of sound waves, any electrons' heat and a film's interfaces are left out.", "known_error": "It failed its check, and can read far too low. For 17 films of silicon nitride, silicon and carbon at room temperature, it gave a median 0.7 of the measured value, and 0.4 to 1.0 for eight in ten. It told them apart no better than one constant does. Hydrogenated silicon came out at a third of the measured value, and a bulk diamond-like carbon at under a tenth. Three carbon films read 0.8 to 1.5 at room temperature, and 0.4 to 0.9 at 100 K.", "at_300_k_w_per_m_k": 0.478, "along_x_y_and_z_at_300_k_w_per_m_k": [0.441, 0.505, 0.486], "by_temperature_w_per_m_k": {"100 K": 0.287, "150 K": 0.37, "200 K": 0.421, "250 K": 0.455, "300 K": 0.478, "400 K": 0.505, "500 K": 0.52, "600 K": 0.529}}, "dielectric_response": {"method": "Perturbation theory in r²SCAN+rVV10 by our DFT code, on a shifted 2×2×2 mesh, with the ions' part from the harmonic modes at Γ. One soft mode can dominate that part in a cell.", "known_error": "These weren't checked against measurements, and defect levels in a quenched cell's gap can inflate them. In 16 cells the electronic constant was a median 7% above that of a method in VASP, and the static one 11%.", "electronic_dielectric_constant": 7.71, "static_dielectric_constant": 9.41, "mean_born_charges_e": {"H": -0.54, "N": -3.05, "Si": 0.81}}, "run_times": ["r²SCAN+rVV10 relaxation, perturbation theory with a field and Allen–Feldman sums in our DFT code (134 atoms): 1,958 s on 16 vCPUs (AMD EPYC)."]}